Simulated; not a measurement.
{"formula": "Hf(SeO3)2", "space_group": "P2_1/c", "property": "refractive index and optical absorption", "method": {"name": "r²SCAN by independent particles, moved to HSE06's gap, without excitons, local fields, phonons or spin–orbit coupling", "program": "dft", "known_error": "In our tests on 54 crystals with direct gaps over 1.2 eV, it missed the refractive index measured below the gap by 3% on average, while Abbe numbers were about a quarter too high, and absorption near the edge was often only half the measured."}, "notes": ["The remaining notes are on the crystal's structure and ground state.", "The gap in r²SCAN is typically 20 to 30% too narrow, by our tests."], "structure": {"cell": {"a": 4.967, "b": 8.664, "c": 7.013, "beta": 110.53}, "sites": [["Hf", "2a", 0, 0, 0], ["Se", "4e", 0.351, 0.1337, 0.6651], ["O", "4e", 0.106, 0.0431, 0.7436], ["O", "4e", 0.241, 0.1802, 0.16], ["O", "4e", 0.3576, 0.6428, 0.6167]], "relaxed_in": "r²SCAN", "starting_structure": "a guess, made by putting other elements into another crystal's structure, and relaxing or resizing it with learned potentials"}, "values": {"refractive_index_at_long_wavelengths": 1.84, "electronic_permittivity": 3.37, "refractive_index_at_589_nm": 1.87, "refractive_index_at_589_nm_by_polarisation": {"at 9° from c": 1.77, "along b": 1.9, "nearly perpendicular to the bc plane": 1.93}, "birefringence_at_long_wavelengths": 0.143, "birefringence_at_589_nm": 0.153, "abbe_number": 38, "onset_of_direct_absorption_at_1_per_μm_eV": 5.92, "onset_above_band_gap_eV": 0.23, "onset_of_direct_absorption_at_10_per_μm_eV": 6.06, "direct_absorption_at_589_nm_per_μm": 0, "efficiency_of_an_ideal_solar_cell_0.5_μm_thick_by_direct_absorption_percent": 0.0}, "ground_state": {"method": "r²SCAN", "program": "dft", "energy_above_hull_meV_per_atom": 0, "magnetic_order": "none"}, "notes_on_the_results": {"notes": ["Every transition is moved up by 1.03 eV, which makes the least direct gap 5.69 eV, as in HSE06. That is also its band gap.", "The transition across r²SCAN's least direct gap, at Γ, is weak: its Kane energy 2|p|²/m is 0.25 eV, as a mean over polarisations. The first transition at that point whose mean Kane energy is 1 eV or more lies 0.76 eV higher.", "Some polarisation reaches 1 per μm at 5.77 eV, and at 5.93 eV all of them do, a spread of 0.16 eV. The first polarisation lies at 23° from c and the last nearly perpendicular to the ab plane, 50° apart.", "Up to 13 eV, the mean ε₂, smoothed by 0.1 eV, has a peak of 5.1 at 7.3 eV.", "The onsets share the error of HSE06's gap. In our tests on crystals other than halides to which it gave 4 to 6 eV, HSE06 missed 14 measured band gaps by 0.4 eV on average, nearly always too narrow, and 28 edges of absorption by as much, either way."]}, "run_times": {"this_property": ["HSE06 single point with band energies (18 atoms, 24 k-points, bands at 7 k-points): 42 s on 16 vCPUs (AMD EPYC).", "r²SCAN single point with independent-particle optics, 2 runs (18 atoms, 60 k-points): 35 s (1 k-point for the optics, 47 empty bands) and 11 min (69 empty bands, k·p interpolation between the k-points) on 4 vCPUs (AMD EPYC).", "Together these used 57 vCPU-minutes."]}}